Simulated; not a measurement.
{"formula": "PdAs2O6", "space_group": "Pmna", "property": "large polarons", "method": {"name": "r²SCAN, by Fröhlich's model and Feynman's solution of it, from the band masses, the Born charges and the vibrations at Γ", "program": "dft", "known_error": "In our tests on six simple semiconductors and halides, the electrons' coupling lay within 20% of the value that follows from measurements in five (listed by Devreese, arXiv:cond-mat/0004497) and was half of it in CuCl (whose measured phonon we took from memory), and holes, edges of d or f bands and compounds of Pb, Bi or Po weren't tested."}, "notes": ["Spin–orbit coupling is left out. Where an edge is made of the levels of As, other than s levels, it can change that carrier's mass severalfold, and the other values change with the mass.", "Masses are in electron masses, at the polar phonons' energy from each band edge, and α is the Fröhlich coupling. The model leaves out short-range forces, which can trap a carrier whatever its α.", "Here k is in the reciprocal vectors of the cell that is given.", "The remaining notes are on the crystal's structure and ground state.", "In our tests on compounds of Rh, Ir, Pd, Pt or Au with oxygen or a halogen, the gap in r²SCAN was typically 30 to 50% narrower than HSE06's, which may itself be too wide."], "caution": "Some of these results are doubtful; see the notes after them.", "values": {"electron_frohlich_coupling": 2.47, "electron_polaron_binding_meV": 175, "electron_polaron_mass_m_e": 4.1, "hole_frohlich_coupling": null, "hole_polaron_binding_meV": null, "hole_polaron_mass_m_e": null, "mean_longitudinal_polar_phonon_meV": 69}, "structure": {"cell": {"a": 13.093, "b": 4.559, "c": 4.506}, "sites": [["Pd", "2a", 0, 0, 0], ["As", "4f", 0.1685, 0.5, 0], ["O", "4g", 0.25, 0.3227, 0.25], ["O", "8i", 0.108, 0.2452, 0.8042]], "relaxed_in": "r²SCAN", "starting_structure": "a guess, made by putting other elements into another crystal's structure, and relaxing or resizing it with learned potentials"}, "ground_state": {"method": "r²SCAN", "program": "dft", "energy_above_hull_meV_per_atom": 62, "magnetic_order": "none"}, "notes_on_the_results": {"notes": ["ε∞ is 3.55 and ε₀ is 5.79, and 1/ε∞ − 1/ε₀, as a mean over directions, is 0.109. The longitudinal polar modes that screen most lie between 31 and 113 meV. One mean stands for them only roughly.", "Electrons, at a point near k = (0, 0.38, 0): the conductivity mass is 2.2, and α uses ⟨√m⟩² = 2.5. Summed over the polar modes, α is 2.47, and with a mean phonon of 68 meV the length √(ħ/2mω) is 4.7 Å. The polaron is bound by 175 meV, and its mass is 4.1. With the band's anisotropy, the coupling is taken to add to the polaron's mass as α = 3.03 would in a round band. By direction and band, the masses run from about 1.1 to 6.5 or more, so one mass stands for them only roughly. So heavy a carrier, with so short a length, may really be a small polaron, which this model doesn't describe.", "Holes, at the zone-boundary point k = (0.5, 0.5, 0.5): the conductivity mass is 5.4, and α uses ⟨√m⟩² = 8.4, over 2 bands. Summed over the polar modes, α is 4.74, and with a mean phonon of 69 meV the length √(ħ/2mω) is 2.6 Å. The polaron is bound by 352 meV, and its mass is 97. With the band's anisotropy, the coupling is taken to add to the polaron's mass as α = 7.27 would in a round band. The bands' mixing, which is left out, would make the polaron heavier. By direction and band, the masses run from about 2.0 to 63 or more, so one mass stands for them only roughly. The polaron's binding and mass are unsure, and α is rough, since the length is too short for a model that treats the crystal as a continuum. None of these numbers for the holes counts as a value, since in r²SCAN another valley at a point near k = (0, 0, 0.34), or a flat stretch of the band, lies within 0.05 eV of their edge, and the model leaves that out.", "The remaining notes are on the crystal's structure and ground state.", "The crystal lies 62 meV per atom above another structure of this formula, one from the Materials Project in space group P-31m."]}, "run_times": {"this_property": ["r²SCAN DFPT Γ-point phonons, permittivity and Born charges with their ground state (18 atoms, 50 k-points, further k-points of its own for the field's response): 62 s on 16 vCPUs (Intel Xeon).", "r²SCAN single point with band energies, 2 runs (18 atoms, 32 k-points): 9 s (bands at 56 k-points) and 16 s (bands at 99 k-points) on 16 vCPUs (Intel Xeon).", "r²SCAN single point with band energies, 4 runs (18 atoms, 32 k-points): from 11 s to 13 s (both of those: bands at 7 k-points) on 4 vCPUs (Intel Xeon), summing to 48 s.", "Together these used 26 vCPU-minutes."]}}